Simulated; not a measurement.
{"fragment": "H", "formula": "H", "covered_by": "C6H6*, 3 in the cell, or 1.8 a nm²", "abbreviations": {"C6H6": "benzene, C6H6"}, "face": "tetragonal MoSi₂(112)", "about": "Part of a network of reactions for the thermal atomic layer deposition of MoSi2 on itself. The slab was cut from the crystal at rev-vdW-DF2's lattice (a = 3.215, c = 7.867 Å), and is 8.3 Å thick, with its lowest 57% of atoms held and Si outermost. In rev-vdW-DF2 it had the lowest surface energy of 19 endings of 9 low-index faces that aren't polar, each in its smallest cell, at chemical potentials midway between those of the film's equilibria with its two neighbouring solids. In rev-vdW-DF2's tests of this slab with Cl, CO and an adatom, a finer k-mesh than the energies' moved an energy of adsorption by up to 0.02 eV (1.8%), a wider cell (where the site was the same) by 0.03 eV (2.3%), and more held layers by 0.09 eV (7.4%), where the percentages are of those energies' mean size. Its outer atoms shift off their symmetric places, in patterns that lie within 0.02 eV a cell of one another. The film is taken to be this form of the crystal, though it may grow in another, or be amorphous.", "method": "Plane-wave PAW DFT in our DFT code. rev-vdW-DF2 made the structures and vibrations, from starts that learned potentials proposed, and r²SCAN+rVV10, optB88-vdW and RPBE are single points on those structures. optB88-vdW is close kin to rev-vdW-DF2, so their agreement shows little. RPBE has no dispersion, so it binds large fragments too weakly, to the slab and to each other. A star marks what is adsorbed. Energies are electronic, with no zero-point energy unless they say so. PET-MAD ran with D3 dispersion. The slab is Mo32Si80, with its lowest 64 atoms held, in a cell of 1.65 nm² by 25 Å, with a dipole correction. Its k-mesh is 2×2 shifted for structures and 2×2 shifted for energies, which are extrapolated from a Gaussian smearing of 0.2 eV. Each energy had a search for lower electronic states. rev-vdW-DF2's also tested for a magnet, and the other methods have spin only where it found one. In a bond or a structure the slab's atoms are marked (s) and the layer's (l), and z is from the slab's highest atom under the layer alone. Atoms count as bonded within 1.22 times the sum of their covalent radii plus 0.1 Å, and hollows of different stacking aren't told apart. Wavenumbers are with the slab held still, so by the reduced mass the stretch of a bond to one of its atoms is too low, by up to about half where that atom is much the lighter. The layer is held still too, so the stretch of a heavy atom's bond to one of its light atoms can be several times too low. The layer's copies are spectators, and whatever the equation names is added to them. Every structure has that same count, which stay whole on the slab but are arranged anew, and its energy is taken against the layer alone, as its own search arranged it, which needn't be the lowest way. What is added can squeeze the spectators into the rest of a small cell, which can cost more than on a wide face at this coverage. Only a metal atom that is added, bare or in a complex, may bond to spectators, and not if one of its ligands is their like. Any other bond to one counts as another species, and so as another step. Whether such a layer would form, or last at a process's temperature, isn't tested here.", "the_layer_alone_in_rev-vdW-DF2": {"copies_by_their_bonds": {"C to 1 Si (×2)": 3}}, "known_errors": ["Against 9 binding energies of H, O and small molecules on Ru, Rh and Ir, derived from measurements, the mean absolute error was 0.33 eV (29% of the mean size) in rev-vdW-DF2, 0.49 (43%) in r²SCAN+rVV10, 0.33 (29%) in optB88-vdW and 0.29 (25%) in RPBE. In rev-vdW-DF2, all of them were too strong. RPBE's error is mostly that of NH₃ and two alkanes, which it binds too weakly or not at all. In rev-vdW-DF2, 7 differences between them of over 0.2 eV (0.61 on average) were 25% off, and 100% had the right sign. So rev-vdW-DF2 missed our pass mark (0.2 eV and 25%, with differences under 50% off and 85% right in sign). Trends between faces are barely tested. No measured case had a halogen, a precursor or a large ligand, or was on Mo or a compound.", "That check is of clean faces. Among spectators only two values were checked, water's binding among O on Ru and CO's barrier to burning among O on Rh (with 0.44 of a layer, against the measured 0.5), and the mean absolute error was 0.18 eV (20% of the mean size) in rev-vdW-DF2, 0.33 (37%) in r²SCAN+rVV10, 0.18 (21%) in optB88-vdW and 0.27 (30%) in RPBE. These are too few for a pass.", "A lower arrangement may exist. A fragment that is no step's reactant has seldom had such a start.", "Of 161 random states and tops on covered faces, a search twice as long from another seed found one lower by over 0.1 eV for 29 (18%), by 1.12 eV at most, and only a higher one for 25. It found one for 1 of the 2 that had none.", "In 14 random cases with no spin in the narrower cells, VASP's r²SCAN+rVV10 gave the saddles' heights over their two ends within 0.008 eV of this program's on average (1.0% of their mean size), and 0.04 eV at worst."], "search": "The learned potential PET-MAD relaxed 128 starts, and then 64 changes to the lowest. Some were set aside, as a spectator rose out of contact with the slab (9 starts); a spectator broke up (9 starts); it bonded to a spectator (1 start). Another learned potential relaxed the lowest again. DFT relaxed 4 of the proposed structures.", "reaction": "0.5 H2(g) → H*", "its_energy_eV": {"covered": {"rev-vdW-DF2": -0.36, "r²SCAN+rVV10": -0.41, "optB88-vdW": -0.38, "RPBE": -0.29, "range": "0.12 eV, 33% of their mean size (0.05 eV without RPBE)", "signs": "agree"}, "clean": {"rev-vdW-DF2": -0.52, "r²SCAN+rVV10": -0.62, "optB88-vdW": -0.54, "RPBE": -0.47}}, "rise_from_the_clean_face_eV": {"rev-vdW-DF2": 0.16, "r²SCAN+rVV10": 0.22, "optB88-vdW": 0.16, "RPBE": 0.19, "range": "0.06 eV, 33% of their mean size (0.06 eV without RPBE)", "signs": "agree"}, "in_rev-vdW-DF2": {"bonded": "H to 1 Si", "bonded_on_the_clean_face": "H to 1 Si", "bonds_to_the_slab_Å": {"H1–Si(s)": [1.52]}, "bader_charge_e": -0.64, "work_function_eV": {"the_layer_alone": 4.27, "with_it": 4.33}, "wavenumbers_cm-1": "508 580 1950", "to_the_nearest_spectators_Å": ["H1–H(l) 2.62", "H1–H(l) 2.71", "H1–H(l) 4.40"], "structure_Å": "H1 0.00 0.00 1.50; Si(s) -0.01 -0.06 -0.02; H(l) 2.24 1.06 2.32; H(l) -1.08 -2.37 2.28; H(l) 3.01 -3.05 2.51"}, "notes": ["Some of the clean face's values are from a cell of another width."], "doubts": ["Some of these results are doubtful; see the notes after them."], "notes_on_the_results": {"doubts": ["In rev-vdW-DF2 2 of 4 starts of H* didn't stay as they were. The lowest of those bonded to a spectator, or changed or pushed off one, 0.05 eV below the given state, which may be short-lived."]}, "run_times": ["a search for a fragment's layers with the learned potential PET-MAD (172 atoms): 1,796 s on 16 vCPUs (AMD EPYC).", "anneals by molecular dynamics, and relaxations with a learned potential, and not DFT (148 atoms): 67 s on one shared H100.", "relaxations with a learned potential, and not DFT, 2 runs (148 to 149 atoms): 2 to 3 s each on one shared H100.", "rev-vdW-DF2 relaxation of a slab in our DFT code, 9 runs (148 to 149 atoms): 180 to 1,022 s each on 16 vCPUs (AMD EPYC, Intel Xeon).", "rev-vdW-DF2 single point on a slab in our DFT code, with a search for lower electronic states, 3 runs (148 to 149 atoms): 31 to 286 s each on 16 vCPUs (AMD EPYC, Intel Xeon).", "a search for a fragment's poses with the learned potential PET-MAD (113 atoms): 152 s on 16 vCPUs (Intel Xeon).", "a search for a fragment's poses among spectators with the learned potential PET-MAD (149 atoms): 738 s on 16 vCPUs (AMD EPYC).", "r²SCAN+rVV10 single point on a slab in our DFT code, with a search for lower electronic states, 2 runs (148 to 149 atoms): 110 s each on 16 vCPUs (AMD EPYC).", "optB88-vdW single point on a slab in our DFT code, with a search for lower electronic states, 2 runs (148 to 149 atoms): 46 to 79 s each on 16 vCPUs (AMD EPYC, Intel Xeon).", "RPBE single point on a slab in our DFT code, with a search for lower electronic states, 2 runs (148 to 149 atoms): 46 to 57 s each on 16 vCPUs (AMD EPYC, Intel Xeon).", "rev-vdW-DF2 force constants of an adsorbate by finite differences in our DFT code (149 atoms): 309 s on 16 vCPUs (Intel Xeon)."]}